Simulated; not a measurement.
{"film": "amorphous In–Ga–Zn oxide (In:Ga:Zn = 10:1:1)", "defect": "an oxygen vacancy", "method": "Plane-wave PAW DFT in VASP 6.6.1, with the potentials In_d, Ga_d_GW, Zn, O and H, at 450 eV, in a periodic amorphous cell of about 72 metal atoms, made self-consistent at the one k-point (¼, ¼, ¼). Each run begins with a rough one in PBEsol, which in a charged cell gives a BRMIX warning, as it starts from neutral atoms. Every run is a single point at a structure that r²SCAN relaxed in our DFT code, in a cell that a learned potential had quenched. A defect's structure is a minimum from a search about one site. It needn't be the lowest there, nor its charge the stable one. The cell has one defect for about 100 O, and a uniform background cancels any charge. Its O are matched to the perfect film's by the least movement, which also names any vacant site, and a distance from the defect is from the nearest of that site and its H. The O K edge is the absorption of X-rays by one O's 1s electron, in the dipole approximation, as the mean of three polarisations. The cell is made self-consistent, without spin, with a whole 1s electron or half of one taken from that O and from the cell, in the meta-GGA r²SCAN or LAK. With that density held, the empty levels are found at four special k-points. A line's energy is its level, plus the cost in total energy of the whole hole in the same functional, plus one constant for each method, which puts crystalline ZnO's highest peak at 537.6 eV, the median of seven published spectra, which span 1.1 eV. Lines are Gaussians, 1 eV wide at half height, and there are no vibrations or excitations of a second electron. Everything is for 528 to 548 eV. The edge is where the cross-section first reaches 0.25 Mb, the mean energy is weighted by it, and a peak is a maximum that stands out by 3% of the highest. An initial-state shift is the depth of r²SCAN's 1s level with no hole, less the mean in the perfect cell. For that, the levels of the half of the atoms that lie furthest from the defect are aligned with the perfect cell's. The O is the hydroxyl's, or at a vacancy the one within 4 Å whose level the vacancy changes most, up or down. It's compared with the O at the same site of the perfect film. A film's spectrum would be the mean over all its O. In, Ga and Zn count as bonded to O within 2.65, 2.35 and 2.5 Å, and to H within 2.45, 2.2 and 2.25, and H to O within 1.3.", "film's_making": "The film is modelled by 7 cubic, periodic and stoichiometric cells of 177 atoms, with no surface and no hydrogen of their own. A learned potential cooled each from a melt, at 30 K/ps from 1,900 to 700 K, at no pressure. Most compositions were cooled more slowly, but those like this one then tend to crystallise. 1 more of this film's cells was dropped for beginning to crystallise. r²SCAN relaxed the cells to zero pressure, though a cube keeps a shear stress of about 1 GPa, and aged them: it put a vacancy (neutral, and +2) or a proton at each O, or a hydride beside each metal atom, relaxed, undid that and relaxed again, and kept any form that was over 0.04 eV lower with no O–O or metal–metal bond. A wider search can still find lower ones. A sputtered or ALD film isn't made so, and its structure may differ.", "known_errors": "At three sites in r²SCAN with a whole hole, a 3×3×3 mesh in place of the four k-points changed the cross-section by 1% on average, and moved the edge and peaks by at most 0.1 eV, though a faint peak can come or go. No larger cell was tried, and no second code has repeated a spectrum.", "lab_check": "Six measured peaks of crystalline β-Ga₂O₃, In₂O₃ and Mg(OH)₂ were compared with our nearest ones. On the scale that we had fixed beforehand, from the highest peaks of ZnO and MgO, r²SCAN's with a whole hole were 1.0 eV off on average, or 30% of the peaks' spacing, which misses our bar of 15%. That matched different peaks of MgO, so after seeing the spectra we set the scale here on ZnO alone. On it the miss is 0.5 eV (15%) with a whole hole in either functional, which is no fresh test. Half a hole does as well on the oxides, but gives no separate first peak in the hydroxide. The heights weren't checked, and we found no measured spectrum of a film like these or of a defect.", "series": "O K edges: oxygen vacancies in amorphous In–Ga–Zn oxide (In:Ga:Zn = 10:1:1)", "cell": {"name": "cell 2, site 141", "atoms_with_no_defect": "In60 Ga6 Zn6 O105", "side_Å": 13.31, "film's_density_g/cm³": 6.57}, "charge": "0", "metals_about_the_vacant_site_in_the_perfect_film": "In3", "atoms_within_4_Å_of_the_defect_or_described_below,_by_their_numbers_in_this_cell,_xyz_in_Å": "the vacant site: 0.00 0.00 0.00; In 8: 0.46 0.03 -1.78; In 15: 1.14 1.80 0.80; In 3: -1.28 -0.72 1.76; O 136: -0.12 1.01 2.29; O 116: 1.77 -1.60 -1.26; O 115: 0.46 -1.85 1.90; O 170: -1.62 0.31 -2.19; O 84: 2.62 0.35 1.41; O 148: -2.97 0.17 0.65; In 50: 1.15 -2.83 0.25; O 97: -1.10 2.97 -0.10; O 137: 0.52 1.90 -2.87; In 9: -3.31 -0.58 -1.38; In 41: -1.78 2.40 -2.07; In 40: 1.89 -0.73 3.04; O 112: 1.73 3.24 -0.61; O 129: 0.56 -0.72 -3.78", "about_this_form": ["In r²SCAN this form's highest filled level lies over the conduction edge or within 0.3 eV of it, so in a larger cell the band may take its electrons."], "O": "atom 136", "is": "the most changed O within 4 Å", "neighbours_(and_how_many_O_each_metal_has)": "Ga at 1.87 Å (4 O), In at 2.11 Å (4 O), In at 2.15 Å (5 O)", "from_the_defect_Å": 2.5, "in_the_perfect_film": "Ga at 1.85 Å (4 O), In at 2.10 Å (6 O), In at 2.18 Å (6 O)", "moved_from_there_Å": 0.21, "initial-state_shift_in_r²SCAN_eV": 0.45, "of_which_the_change_from_the_perfect_film_eV": 0.27, "absorption_in_the_perfect_film": {"cross-section_in_Mb_at_every_0.5_eV_from_528_eV": {"r²SCAN, whole hole": "0.00 0.00 0.00 0.00 0.00 0.02 0.06 0.13 0.27 0.46 0.72 0.94 0.93 0.75 0.66 0.65 0.73 0.89 0.95 0.87 0.81 0.79 0.67 0.57 0.51 0.53 0.54 0.49 0.45 0.39 0.33 0.30 0.30 0.31 0.33 0.34 0.33 0.32 0.30 0.26 0.26", "r²SCAN, half a hole": "0.00 0.00 0.00 0.00 0.02 0.05 0.11 0.18 0.29 0.46 0.70 0.90 0.87 0.75 0.65 0.64 0.83 1.03 1.10 1.04 1.02 0.95 0.83 0.71 0.68 0.72 0.70 0.65 0.60 0.52 0.43 0.38 0.38 0.40 0.40 0.39 0.39 0.36 0.30 0.28 0.30", "LAK, whole hole": "0.00 0.00 0.00 0.00 0.00 0.02 0.06 0.14 0.28 0.47 0.71 0.91 0.89 0.75 0.68 0.66 0.72 0.87 0.91 0.81 0.75 0.73 0.62 0.53 0.49 0.51 0.52 0.48 0.44 0.40 0.34 0.31 0.29 0.31 0.33 0.34 0.32 0.31 0.29 0.25 0.26"}, "peaks_in_eV_(and_Mb)": {"r²SCAN, whole hole": "533.7 (0.97), 536.9 (0.95), 540.8 (0.54), 545.4 (0.34)", "r²SCAN, half a hole": "533.6 (0.91), 537.0 (1.10), 540.7 (0.72)", "LAK, whole hole": "533.7 (0.93), 536.8 (0.91), 540.8 (0.53), 545.3 (0.34)"}, "edge_eV": {"r²SCAN, whole hole": 531.95, "r²SCAN, half a hole": 531.82, "LAK, whole hole": 531.91}, "mean_energy_eV": {"r²SCAN, whole hole": 538.43, "r²SCAN, half a hole": 538.66, "LAK, whole hole": 538.4}}, "absorption_with_the_defect": {"cross-section_in_Mb_at_every_0.5_eV_from_528_eV": {"r²SCAN, whole hole": "0.00 0.00 0.00 0.00 0.00 0.03 0.13 0.27 0.38 0.42 0.53 0.73 0.90 0.90 0.83 0.72 0.70 0.84 0.91 0.89 0.84 0.79 0.65 0.51 0.47 0.48 0.46 0.44 0.40 0.34 0.29 0.28 0.30 0.33 0.34 0.35 0.34 0.33 0.32 0.30 0.29", "r²SCAN, half a hole": "0.00 0.00 0.00 0.01 0.05 0.13 0.23 0.35 0.42 0.44 0.53 0.72 0.86 0.88 0.81 0.73 0.84 1.00 1.07 1.08 1.07 1.00 0.81 0.69 0.65 0.63 0.60 0.57 0.50 0.40 0.35 0.36 0.39 0.41 0.41 0.39 0.38 0.37 0.34 0.31 0.32", "LAK, whole hole": "0.00 0.00 0.00 0.00 0.01 0.04 0.14 0.28 0.37 0.41 0.53 0.74 0.90 0.89 0.81 0.70 0.71 0.84 0.87 0.82 0.78 0.74 0.61 0.48 0.46 0.47 0.45 0.43 0.40 0.34 0.28 0.27 0.30 0.32 0.34 0.34 0.34 0.32 0.31 0.29 0.28"}, "peaks_in_eV_(and_Mb)": {"r²SCAN, whole hole": "534.2 (0.92), 537.0 (0.91), 545.6 (0.35)", "r²SCAN, half a hole": "534.4 (0.88), 537.3 (1.09), 544.7 (0.41)", "LAK, whole hole": "534.2 (0.91), 536.8 (0.88), 545.6 (0.34)"}, "edge_eV": {"r²SCAN, whole hole": 531.43, "r²SCAN, half a hole": 531.07, "LAK, whole hole": 531.39}, "mean_energy_eV": {"r²SCAN, whole hole": 538.35, "r²SCAN, half a hole": 538.46, "LAK, whole hole": 538.32}}, "change_from_the_perfect_film_eV": {"edge": {"r²SCAN, whole hole": -0.52, "r²SCAN, half a hole": -0.75, "LAK, whole hole": -0.52}, "mean energy": {"r²SCAN, whole hole": -0.07, "r²SCAN, half a hole": -0.2, "LAK, whole hole": -0.08}}, "run_times": ["r²SCAN ground state, with core levels and field gradients, in VASP, 2 runs (176 to 177 atoms): 630 to 853 s each on 16 vCPUs (Intel Xeon).", "r²SCAN single point with a core hole, and its absorption at that density, in VASP, 2 runs (176 to 177 atoms): 2,428 to 2,522 s each on 16 vCPUs (AMD EPYC).", "r²SCAN single point with half a core hole, and its absorption at that density, in VASP, 2 runs (176 to 177 atoms): 2,685 to 2,883 s each on 16 vCPUs (AMD EPYC, Intel Xeon).", "LAK single point with a core hole, and its absorption at that density, in VASP, 2 runs (176 to 177 atoms): 2,535 to 4,471 s each on 16 vCPUs (AMD EPYC).", "LAK ground state, with core levels and field gradients, in VASP, 2 runs (176 to 177 atoms): 697 to 1,231 s each on 16 vCPUs (AMD EPYC, Intel Xeon)."]}